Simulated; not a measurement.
{"formula": "Ca8Sb4H2O", "space_group": "I4/mmm", "property": "relaxed structure and formation energy", "method": {"name": "r²SCAN", "program": "dft", "known_error": "On compounds other than oxides and halides in our tests, it missed measured formation enthalpies by 0.06 eV per atom and volumes by 1.6% on average. Its competing phases and elements may have used any of our builds. Put on one zero, their energies agreed within 0.13 meV per atom in nine of ten, but about one magnetic run in fifty ended in another state."}, "notes": ["A learned potential took the relaxation's first steps, and DFT finished it. No distortion of lower symmetry was looked for, except any that an order of spins or orbitals brings, so the crystal may be unstable against one.", "The values with spin–orbit coupling rest on a further run, with no atom moved. All the others leave it out.", "The hull is built from a list of measured and predicted phases of these elements, in the same method. Most of those were relaxed by a learned potential and then loosely by DFT, which in a few left the potential's cell as it was.", "A label such as Ca1 counts that element's sites, in the structure's order.", "The formation energy is relative to fcc Ca, rhombohedral Sb, O₂ molecules and H₂ molecules.", "Our list of phases has no other structure of this formula, so none was compared.", "With spin–orbit coupling a gap in r²SCAN is usually too narrow, so it needn't be nearer the real one than the gap without."], "caution": "Some of these results are doubtful; see the notes after them.", "values": {"formation_energy_eV_per_atom": -1.427, "energy_above_hull_meV_per_atom": 14, "cohesive_energy_eV_per_atom": 3.72, "band_gap_eV": 1.14, "gap_is_direct": false, "least_direct_gap_eV": 1.25, "density_g_per_cm3": 3.78, "volume_Å3_per_atom": 24.16, "magnetic_order": "none", "formation_energy_with_spin_orbit_eV_per_atom": -1.427, "band_gap_with_spin_orbit_eV": 1.03, "least_direct_gap_with_spin_orbit_eV": 1.14, "dimensions_of_bonding": 3, "is_polar": false, "nearest_neighbours_Å": {"Ca–H": 2.27, "Ca–O": 2.32, "Sb–H": 3.14, "Ca–Sb": 3.15}, "neighbours": {"Ca1": "2 O at 2.32 Å (180° apart) and 4 Sb at 3.25 Å", "Ca2": "4 H at 2.43 Å, 4 Ca at 3.28 Å and 4 Sb at 3.34 Å", "Ca3": "1 O at 2.76 Å and 5 Sb (1 at 3.25 and 4 at 3.32 Å)", "Ca4": "1 H at 2.27 Å and 5 Sb (1 at 3.15 and 4 at 3.33 Å)", "Sb1": "1 H at 3.14 Å and 9 Ca (1 at 3.25, 4 at 3.33 and 4 at 3.34 Å)", "Sb2": "9 Ca (1 at 3.15, 4 at 3.25 and 4 at 3.32 Å)", "O": "6 Ca (4 at 2.32 and 2 at 2.76 Å) [OCa₆ octahedron, uneven bonds]", "H": "5 Ca (1 at 2.27 and 4 at 2.43 Å) and 1 Sb at 3.14 Å [HCa₅ square pyramid]"}, "lowest_mixture_of_other_formulas": [{"formula": "Ca4Sb2O", "space_group": "I4/mmm", "share_of_atoms": 0.467, "formation_energy_eV_per_atom": -1.861, "structure_is_from": "the Materials Project"}, {"formula": "Ca5Sb3H", "space_group": "Pnma", "share_of_atoms": 0.4, "formation_energy_eV_per_atom": -1.207, "structure_is_from": "our own calculations"}, {"formula": "CaH2", "space_group": "Pnma", "share_of_atoms": 0.133, "formation_energy_eV_per_atom": -0.673, "structure_is_from": "the Materials Project"}], "energy_above_that_mixture_meV_per_atom": 14}, "structure": {"cell": {"a": 4.64, "c": 33.672}, "sites": [["Ca", "4c", 0, 0.5, 0], ["Ca", "4d", 0, 0.5, 0.25], ["Ca", "4e", 0, 0, 0.0818], ["Ca", "4e", 0, 0, 0.339], ["Sb", "4e", 0, 0, 0.1785], ["Sb", "4e", 0, 0, 0.4325], ["O", "2a", 0, 0, 0], ["H", "4e", 0, 0, 0.2716]], "relaxed_in": "r²SCAN", "before_relaxation": {"source": "a calculated one, made by putting other elements into a structure from the Materials Project or the Crystallography Open Database and relaxing it with the learned potential PET-OMat", "space_group": "I4/mmm", "cell": {"a": 4.66, "c": 33.839}, "sites": [["Ca", "4c", 0, 0.5, 0], ["Ca", "4d", 0, 0.5, 0.25], ["Ca", "4e", 0, 0, 0.0824], ["Ca", "4e", 0, 0, 0.339], ["Sb", "4e", 0, 0, 0.1786], ["Sb", "4e", 0, 0, 0.4323], ["O", "2a", 0, 0, 0], ["H", "4e", 0, 0, 0.2716]]}}, "notes_on_the_results": {"notes": ["Through its 0 to 2 O and 0 to 4 H, each Ca shares edges with 0 to 4 Ca, and corners with 4 to 10 Ca (Ca–O/H–Ca 90 to 180°). That count leaves out Sb.", "The relaxed crystal is itself among the listed phases, one built by analogy with a form of Ba₈Sb₄OH₂.", "No moments survive from a start with parallel spins.", "The band gap is indirect, from the zone-boundary point k = (0, 0, 1) to the zone-boundary point k = (0.5, 0.5, 0). The least direct gap lies at the zone-boundary point k = (0, 0, 1). Here k is in the reciprocal axes of the conventional cell.", "Without spin–orbit coupling, a narrow gap in r²SCAN of a compound of Sb, Te, Hg or Tl can be too wide as well as too narrow."]}, "run_times": {"relaxation_and_ground_state": ["r²SCAN single point, 3 runs (15 atoms): from 10 s (25 k-points) to 26 s (25 k-points, spin-polarised) on 4 vCPUs (Intel Xeon), summing to 57 s.", "r²SCAN relaxation (15 atoms, 25 k-points, 4 steps): 14 s on 4 vCPUs (Intel Xeon).", "r²SCAN single point with band energies (15 atoms, 25 k-points, bands at 49 k-points): 10 s on 16 vCPUs (Intel Xeon).", "r²SCAN single point with band energies (15 atoms, 25 k-points, bands at 30 k-points): 22 s on 4 vCPUs (Intel Xeon).", "r²SCAN+SOC single point with band energies, 2 runs (15 atoms, 25 k-points): 13 s (bands at 9 k-points) and 30 s (with a search for the band edges over many further k-points) on 16 vCPUs (Intel Xeon).", "Together these used 20 vCPU-minutes."]}}